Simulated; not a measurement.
{"formula": "AgNiF3", "space_group": "Pnma", "property": "electric field gradients and quadrupole couplings", "method": {"name": "r²SCAN+U (U = 2.4 eV on Ni)", "program": "our DFT code", "known_error": "In our tests on 74 crystals, none a known magnet or with a U, 83 quadrupole couplings lay typically 10% from the measured ones, but small ones can be far off, and in four salts with nearly degenerate d orbitals Fe's Mössbauer splittings were mostly 1.6 to 3 times too large."}, "notes": ["The gradients are for atoms at rest. Vzz is the tensor's principal value of largest size. A coupling is the size of eQVzz/h, for the isotope's tabulated quadrupole moment Q (Stone, IAEA, INDC(NDS)-0833, 2021). A site's number counts its element's sites in the structure's order.", "The gradient at Ni is less sure than the known error says. In our repeats of gradients over 0.3 × 10²¹ V/m² that passed our other checks, our DFT code's and VASP's sizes differed by over a quarter at 17 of 48 sites of Ni and 12 of 44 of Ir, against 4% of all others.", "The gradients are those of the magnetic state, whose order, uneven filling of the orbitals or slight distortion can give a site a gradient or an asymmetry that the structure's symmetry forbids. Where it makes a site's atoms differ, the largest is given. An NQR line leaves out the hyperfine field of that order, which would split it.", "The remaining notes are on the crystal's structure and ground state.", "In our tests on five chlorides and bromides, the gap in r²SCAN with a U was up to 1.5 eV too narrow. We have tested no fluoride, whose gap may be several eV too narrow.", "r²SCAN+U can choose the wrong magnetic order, or give one to a crystal that really has none."], "caution": "Some of these results are doubtful; see the notes after them.", "structure": {"cell": {"a": 5.564, "b": 7.849, "c": 5.566}, "sites": [["Ag", "4c", 0.0311, 0.25, 0.4935], ["Ni", "4a", 0, 0, 0], ["F", "4c", 0.4879, 0.25, 0.5759], ["F", "8d", 0.214, 0.5391, 0.7138]], "relaxed_in": "r²SCAN+U (U = 2.4 eV on Ni)", "starting_structure": "a calculated one from the Alexandria database"}, "values": {"sites": {"Ag": {"Vzz_1e21_V_per_m2": -2.9, "asymmetry": 0.64}, "Ni": {"Vzz_1e21_V_per_m2": -0.135, "asymmetry": 0.8, "Vzz_axis": "at 33° to its shortest bond (to F)", "isotope": "61Ni", "quadrupole_coupling_size_MHz": 0.528, "highest_NQR_line_MHz": 0.291}, "F1": {"Vzz_1e21_V_per_m2": 8.1, "asymmetry": 0.32}, "F2": {"Vzz_1e21_V_per_m2": 8.18, "asymmetry": 0.19}}}, "ground_state": {"method": "r²SCAN+U", "program": "our DFT code", "energy_above_hull_meV_per_atom": 0, "magnetic_order": "antiferromagnetic"}, "notes_on_the_results": {"notes": ["By Löwdin's projections, Ni's d orbitals hold 8.19 electrons, and dxy + dx²−y² − (dxz + dyz)/2 − dz² is 0.00, with z along the axis of Vzz. These counts move charge from anions to cations, so they compare only between sites with like neighbours, and to about 0.03 electron. A positive imbalance makes Vzz more positive, but uneven p orbitals, which aren't counted, often outweigh it.", "Where the asymmetry is near 1, Vzz's sign and axis say little."]}, "run_times": {"this_property": ["Our DFT code, r²SCAN+U single point with electric field gradients (20 atoms, 150 k-points, spin-polarised): 37 s on 16 vCPUs (AMD EPYC).", "Our DFT code, r²SCAN+U single point (20 atoms, 150 k-points, spin-polarised): 39 s on 16 vCPUs (AMD EPYC).", "Together these used 20 vCPU-minutes."]}}